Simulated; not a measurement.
{"formula": "AlN", "space_group": "P6_3mc", "property": "Pockels effect", "method": {"name": "r²SCAN perturbation theory for χ⁽²⁾, the Raman tensors, the Born charges and the vibrations at Γ, in a clamped cell at 0 K and at low optical frequency", "program": "The DFT code for χ⁽²⁾, the Raman tensors and the refractive indices for the vibrations, the Born charges and the clamped permittivity for the crystal's structure, with our own scripts for combining those by Veithen, Gonze and Ghosez's formula", "known_error": "In our tests on ten bulk crystals with gaps over 1.5 eV in r²SCAN, a main entry was typically 16% from the measured one and 0.6 to 1.3 times it, but three or four times off against films of AlN and GaN, and other entries were rougher."}, "notes": ["r is in Voigt's notation, with x along a and z along c. Symmetry gives the entries that aren't listed, and all change sign in the inverted crystal.", "Each largest value is over all polarisations of the light and directions of the field. The field's sense, which isn't given, is the one that makes r positive, and its parts' signs follow that.", "A field E changes the refractive index n by −n³rE/2.", "The remaining notes are on the crystal's structure and ground state.", "A crystal with this formula and space group has been made, but this one began from another, predicted structure, and needn't have the same arrangement of atoms.", "The gap in r²SCAN is typically 20 to 30% too narrow, by our tests."], "structure": {"cell": {"a": 3.097, "c": 10.034}, "sites": [["Al", "2a", 0, 0, 0], ["Al", "2b", "1/3", "2/3", 0.2489], ["N", "2a", 0, 0, 0.3105], ["N", "2b", "1/3", "2/3", 0.0605]], "relaxed_in": "r²SCAN", "starting_structure": "a calculated one from the Open Quantum Materials Database"}, "values": {"largest_r_pm_per_V": 1.6, "largest_n3r_pm_per_V": 14.5, "largest_n3r_over_the_permittivity_along_the_field_pm_per_V": 1.7, "of_the_largest_r": {"light_polarised": "along c", "field": "along c", "electrons_part_pm_per_V": 0.4, "ions_part_pm_per_V": 1.2, "clamped_permittivity_along_the_field": 8.52, "vibrations_that_give_most": [{"frequency_cm-1": 647, "part_pm_per_V": 1.1, "kinetic_energy": "63% on N and 37% on Al"}]}, "r_pm_per_V": {"r33": -1.6, "r13": 0.53, "r51": 0.42}, "electrons_parts_pm_per_V": {"r33": -0.4, "r13": -0.04, "r51": -0.04}, "ions_parts_pm_per_V": {"r33": -1.2, "r13": 0.57, "r51": 0.47}, "refractive_indices_for_light_polarised": {"across c": 2.06, "along c": 2.084}}, "measured": ["Measured on AlN (hexagonal, P63mc): refractive index 2.13 (single crystal, at 589 nm, in the basal plane).", "Measured on AlN (hexagonal, P63mc): refractive index 2.2 (single crystal, at 589 nm, along c).", "Measured on AlN (hexagonal, P63mc): refractive index 2.11 (at 589 nm, in the basal plane)."], "ground_state": {"method": "r²SCAN", "program": "dft", "energy_above_hull_meV_per_atom": 13, "magnetic_order": "none"}, "notes_on_the_results": {"notes": ["The electrons' response keeps r²SCAN's own gap, which is about 4.9 eV on its k-mesh, though a mesh can miss the band edges. The cell is clamped, as above its acoustic resonances, so the part that a piezoelectric strain adds is left out.", "The product n³r is largest for about the same light and field as r.", "The ratio of n³r to the clamped permittivity along the field is largest for about the same light and field as r.", "The structure was relaxed with older ones. The vibrations and the Born charges have the older ones too.", "The remaining notes are on the crystal's structure and ground state.", "The crystal lies 13 meV per atom above another structure of this formula, a measured one (COD 9008860) in space group P6_3mc too but with its atoms arranged differently."]}, "run_times": {"this_property": ["r²SCAN DFPT Γ-point phonons, permittivity and Born charges with their ground state (8 atoms, 192 k-points, further k-points of its own for the field's response): 11 s on 16 vCPUs (AMD EPYC).", "r²SCAN DFPT Raman tensors and χ⁽²⁾ with their ground state (8 atoms, 50 k-points, further k-points of its own for the field's response): 32 s on 16 vCPUs (Intel Xeon).", "Together these used 12 vCPU-minutes."]}}